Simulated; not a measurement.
{"formula": "NiRh2Pt", "space_group": "I4/mmm", "property": "relaxed structure and formation energy", "method": {"name": "r²SCAN", "program": "dft", "known_error": "On magnetic metals in our tests, it missed measured formation enthalpies by 0.08 eV per atom and volumes by 2% on average. Its competing phases and elements may have used any of our builds. Put on one zero, their energies agreed within 0.13 meV per atom in nine of ten, but about one magnetic run in fifty ended in another state."}, "notes": ["A learned potential took the relaxation's first steps, and DFT finished it. No distortion of lower symmetry was looked for, except any that an order of spins or orbitals brings, so the crystal may be unstable against one.", "The values with spin–orbit coupling rest on a further run, with no atom moved and the spins started along c. All the others leave it out.", "The hull is built from a list of measured and predicted phases of these elements, in the same method. Most of those were relaxed by a learned potential and then loosely by DFT, which in a few left the potential's cell as it was.", "In our tests the cohesive energies of 22 transition metals missed by 0.4 eV per atom on average, and a compound carries its elements' errors in proportion.", "The states at the Fermi level are averaged over about 0.1 eV.", "The formation energy is relative to ferromagnetic fcc Ni, fcc Rh and fcc Pt.", "Our list of phases has no other structure of this formula, so none was compared.", "r²SCAN can give a metal moments that are too large, or that the real one lacks, and can choose the wrong order."], "values": {"formation_energy_eV_per_atom": -0.019, "energy_above_hull_meV_per_atom": 47, "cohesive_energy_eV_per_atom": 5.32, "band_gap_eV": 0.0, "states_at_fermi_level_per_eV_per_atom": 1.3, "unenhanced_sommerfeld_coefficient_mJ_per_K2_per_mol_of_atoms": 3.07, "density_g_per_cm3": 14.12, "volume_Å3_per_atom": 13.51, "magnetic_order": "ferromagnetic", "kind_of_order_is_decided_in_this_method": true, "net_moment_μB_per_formula_unit": 2.32, "formation_energy_with_spin_orbit_eV_per_atom": -0.023, "band_gap_with_spin_orbit_eV": 0.0, "states_at_fermi_level_with_spin_orbit_per_eV_per_atom": 1.21, "dimensions_of_bonding": 3, "is_polar": false, "nearest_neighbours_Å": {"Ni–Pt": 2.66, "Rh–Rh": 2.66}, "neighbours": {"Ni": "4 Pt at 2.66 Å and 8 Rh at 2.68 Å [cuboctahedron]", "Rh": "4 Rh at 2.66 Å, 4 Ni at 2.68 Å and 4 Pt at 2.68 Å [cuboctahedron]", "Pt": "4 Ni at 2.66 Å and 8 Rh at 2.68 Å [cuboctahedron]"}, "shortest_distances_of_other_pairs_Å": {"Ni–Ni": 3.76, "Pt–Pt": 3.76}, "lowest_mixture_of_other_formulas": [{"formula": "NiPt", "space_group": "P4/mmm", "share_of_atoms": 0.5, "formation_energy_eV_per_atom": -0.132, "structure_is_from": "the Materials Project"}, {"formula": "Rh", "share_of_atoms": 0.5}], "energy_above_that_mixture_meV_per_atom": 47}, "structure": {"cell": {"a": 3.761, "c": 7.643}, "sites": [["Ni", "2a", 0, 0, 0], ["Rh", "4d", 0, 0.5, 0.25], ["Pt", "2b", 0, 0, 0.5]], "relaxed_in": "r²SCAN", "before_relaxation": {"source": "a calculated one from the Alexandria database", "space_group": "I4/mmm", "cell": {"a": 3.814, "c": 7.627}, "sites": [["Ni", "2a", 0, 0, 0], ["Rh", "4d", 0, 0.5, 0.25], ["Pt", "2b", 0, 0, 0.5]]}}, "run_times": {"relaxation_and_ground_state": ["The learned potential PET-OMat, first guess at the structure, which DFT may not use (4 atoms): 7 s on 4 vCPUs (AMD EPYC).", "r²SCAN single point, 13 runs: from 8 s (4 atoms, 144 k-points, spin-polarised) to 40 s (8 atoms, 300 k-points, spin-polarised, light settings) on 4 vCPUs (Intel Xeon), summing to 4.4 min.", "r²SCAN single point, 4 runs (spin-polarised): from 22 s (8 atoms, 2,400 k-points) to 3.8 min (16 atoms, 1,200 k-points) on 16 vCPUs (Intel Xeon), summing to 5.0 min.", "r²SCAN relaxation (4 atoms, 800 k-points, spin-polarised, 6 steps): 23 s on 4 vCPUs (Intel Xeon).", "r²SCAN relaxation, 6 runs (spin-polarised): from 14 s (8 atoms, 384 k-points, 5 steps) to 51 s (16 atoms, 192 k-points, 6 steps) on 16 vCPUs (Intel Xeon), summing to 3.0 min.", "r²SCAN single point with band energies (4 atoms, 4,800 k-points, bands at 336 k-points, spin-polarised): 16 s on 16 vCPUs (Intel Xeon).", "r²SCAN single point with density of states (4 atoms, 15×15×15 k-mesh, spin-polarised): 12 s on 16 vCPUs (Intel Xeon).", "r²SCAN+SOC single point with density of states (4 atoms, 15×15×15 k-mesh): 37 s on 16 vCPUs (Intel Xeon).", "Together these used 2.7 vCPU-hours."]}}